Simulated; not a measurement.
{"formula": "RhPdZnGa", "space_group": "F-43m", "property": "plasma frequency and Fermi velocity", "method": {"name": "r²SCAN", "program": "The DFT code and BoltzTraP2 26.3.1", "known_error": "In our tests on 28 metals, its plasma frequencies missed the measured ones by 13% in the median and were mostly too high, most of all in the magnets Fe and FeSn, at 1.7 and 2.6 times the measured."}, "notes": ["BoltzTraP2 interpolated the bands from 145 irreducible k-points. The sums over the Fermi surface are at 300 K, without spin–orbit coupling. The plasma frequency is Drude's, unscreened. All electrons are taken to have one mean free path λ, which isn't calculated. Correlations that make electrons heavier are left out."], "values": {"plasma_frequency_eV": 5.91, "rms_fermi_velocity_1e5_m_per_s": 6.08, "resistivity_times_mean_free_path_1e-16_ohm_m2": 11.2}, "structure": {"cell": {"a": 6.031}, "sites": [["Rh", "4a", 0, 0, 0], ["Pd", "4b", 0.5, 0.5, 0.5], ["Zn", "4c", 0.25, 0.25, 0.25], ["Ga", "4d", 0.75, 0.75, 0.75]], "relaxed_in": "r²SCAN", "starting_structure": "a calculated one from the Alexandria database"}, "ground_state": {"method": "r²SCAN", "program": "dft", "energy_above_hull_meV_per_atom": 43, "magnetic_order": "none"}, "notes_on_the_results": {"notes": ["On their own k-mesh, these sums have 0.50 states per eV and atom at the Fermi level."]}, "run_times": {"this_property": ["r²SCAN single point with band energies, 3 runs (4 atoms, 9×9×9 k-mesh): from 9 s (bands at 56 k-points) to 23 s (bands at 320 k-points) on 4 vCPUs (Intel Xeon), summing to 45 s.", "BoltzTraP2, band interpolation and Boltzmann transport, 2 runs (4 atoms, 3 bands): 8 s (56 irreducible k-points) and 12 s (145 irreducible k-points) on 4 vCPUs (Intel Xeon).", "Together these used 4.3 vCPU-minutes."]}}